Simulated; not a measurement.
{"material": "amorphous SiO₂/largely crystalline HfO₂ with an oxide layer of 75% Ce and 25% Sc", "family": "dipole layers between amorphous silica and largely crystalline hafnia", "design": {"dopant": "Ce", "codopant": "Sc", "share": 25}, "added_cations_1e14_per_cm2": {"Ce": 5.44, "Sc": 1.81}, "method": "Learned potentials made this structure. NEP89 quenched the two films, and PET-MAD relaxed them, and then, with every mass set to 25 u, melted the middle of the stack at 5000 K, held it at 3200 K for 4.5 ps, cooled it to 1400 K in 9 ps and then to 100 K, and relaxed it. r²SCAN at 500 eV (PAW, Γ point, dipole correction) then relaxed it for up to 12 steps, towards 0.12 eV/Å. Atoms tagged 0 stayed where the potentials put them, and those tagged 2 moved as one body. The undoped stacks' and crystalline oxides' values were calculated beforehand in the DFT code, with the same PAW files. A threshold shift is the vacuum step of a blank, which is the same stack with a layer of HfO₂, less this stack's.", "check_against_measurements": "This method missed its check: for six elements, differences between mean shifts were 0.32 V off, where 0.25 was allowed and predicting no change gives 0.44. That supports a large change's direction, and not its size. The other quantities are unchecked. No measured shift was compared for Ce. Measured with Sc alone, in other stacks: −0.05 V for a whole film of its oxide, with fixed charge taken out (Adachi et al., ECS Transactions 11(4), 157, 2007).", "limits": "There is no silicon channel, gate metal or fixed charge, and the layer was put at the interface by hand. The potentials have no explicit long-range electrostatics. PET-MAD's energies favour large dipoles more than r²SCAN's do, so it probably exaggerates differences between layers. The slab's free faces can set its gap. The melt's height is fixed by an assumed volume for each oxide, which the added thickness mostly repeats.", "note": "This is one small glass. Its step scatters from glass to glass by 0.6 to 1.2 V, depending on the layer, so only the mean of many is a prediction. A state's shares are as the DFT code divides it among the atoms, and another division would give other shares.", "zero_of_the_shifts": "The blank only adds HfO₂ to HfO₂, which should shift nothing, yet its vacuum step lies 0.26 ± 0.05 V from that of the stack with no layer, for an unknown cause. So the zero of these shifts is unsure by about that much, and those from the blank were mostly more negative than the measured ones.", "threshold_shift_of_all_cells_V": {"mean": -0.376, "standard_error": 0.057, "cells": 125, "mean_from_the_stack_with_no_layer": -0.111}, "r2SCAN": {"vacuum_step_hafnia_less_silica_eV": -0.087, "slab_gap_eV": 1.327, "highest_filled_state_shares": {"O": 0.95, "Si": 0.0, "Hf": 0.05, "Ce": 0.0, "Sc": 0.0}, "lowest_empty_state_shares": {"O": 0.05, "Si": 0.0, "Hf": 0.0, "Ce": 0.95, "Sc": 0.0}, "threshold_shift_V": -0.687, "largest_force_left_eV_per_angstrom": 0.106, "dopants": {"Ce": {"effective_coordination_number": 5.04, "oxygen_bond_angstrom": 2.223, "share_of_its_oxygens_on_Si": 0.27, "share_of_its_oxygens_on_Hf": 0.69}, "Sc": {"effective_coordination_number": 5.01, "oxygen_bond_angstrom": 2.097, "share_of_its_oxygens_on_Si": 0.0, "share_of_its_oxygens_on_Hf": 0.91}}, "Si_O_Si_bridges": 44, "oxygens_on_one_Si": 8, "O_O_bonds": 0}, "structure_from_the_learned_potentials": {"cell_angstrom": [10.5, 10.5, 30.0], "elements": "O O O O O O Si O O O O Si O Si O O O O O O Si Si O O O Si O O Si Si O O Si O O O Si Si O O O Si O Si O Si O O O O O Si Si Si O O Si Si O Si O Si O Si O O O Si O O O Si O O O Hf O O O Hf Hf Hf O O O Hf Hf O O O O O O O O O O O Hf O O Hf O Hf O Hf O O Hf Hf O O Hf O O Hf Hf Hf O O O O O Hf Hf Hf O O O O O O Hf O O O Hf Hf O O Hf Hf O O O Ce Sc O Ce O Ce Ce O O O O O O Sc Ce O O O O O Ce O", "tags": "10001101011011010100010001101011110100110100101110011000110110110010001012112222121121221212222111111221211221212112211222212111121221121112221211111111111111111111111", "positions_angstrom": [[2.368, 1.634, 19.033], [0.661, 9.747, 8.454], [6.392, 0.08, 6.19], [7.056, 6.276, 8.079], [8.979, 1.02, 11.91], [6.548, 4.436, 9.899], [3.548, 4.322, 8.701], [6.326, 2.191, 15.788], [1.014, 5.761, 5.831], [2.08, 8.949, 10.692], [7.188, 5.529, 12.205], [2.032, 4.522, 6.13], [5.852, 6.259, 18.755], [6.256, 9.307, 10.207], [0.21, 8.219, 6.336], [8.479, 2.086, 9.718], [8.786, 9.761, 7.179], [3.546, 5.43, 9.847], [6.623, 9.384, 8.604], [3.448, 2.837, 9.349], [7.683, 5.137, 9.01], [3.474, 8.63, 11.519], [4.848, 4.446, 7.732], [6.923, 8.059, 6.254], [3.56, 4.6, 5.478], [10.338, 5.989, 9.761], [3.468, 9.429, 12.896], [0.083, 6.417, 8.243], [1.613, 10.138, 9.708], [8.781, 2.547, 8.204], [6.956, 8.063, 11.033], [2.404, 4.618, 12.125], [7.701, 1.403, 15.533], [0.475, 2.805, 12.188], [0.452, 0.403, 6.076], [0.772, 0.873, 10.373], [10.4, 6.648, 6.633], [6.131, 1.59, 6.757], [0.499, 4.558, 10.224], [8.94, 7.436, 12.482], [1.228, 3.154, 5.681], [0.854, 4.312, 11.789], [7.602, 1.926, 7.316], [0.953, 1.858, 6.642], [0.406, 7.01, 10.876], [5.069, 4.354, 6.125], [8.745, 5.849, 10.001], [4.701, 9.048, 10.517], [6.958, 2.785, 11.802], [2.431, 1.623, 7.252], [10.278, 2.245, 7.697], [0.094, 1.278, 11.775], [7.704, 1.543, 11.04], [3.51, 1.493, 8.444], [5.62, 2.829, 5.805], [5.017, 1.381, 7.91], [7.346, 7.14, 12.327], [6.412, 4.293, 11.51], [8.871, 6.285, 6.146], [3.632, 5.452, 11.46], [0.605, 0.228, 12.841], [7.275, 6.494, 6.488], [4.941, 6.628, 16.113], [0.009, 6.976, 12.468], [2.263, 4.556, 7.742], [8.531, 4.134, 8.072], [6.742, 0.269, 10.792], [10.399, 9.663, 7.009], [6.222, 5.468, 5.733], [3.064, 0.186, 9.253], [3.625, 7.012, 11.846], [7.186, 9.444, 7.068], [0.839, 5.996, 16.382], [4.108, 10.262, 24.509], [0.52, 7.571, 18.537], [0.715, 0.095, 19.506], [9.344, 2.616, 22.508], [7.604, 7.822, 24.464], [7.61, 10.265, 24.512], [5.855, 3.864, 24.092], [5.726, 2.824, 20.255], [7.606, 1.205, 22.987], [9.008, 8.08, 15.651], [5.529, 9.45, 19.931], [4.105, 2.57, 24.459], [10.263, 1.507, 16.733], [4.11, 6.45, 22.986], [9.357, 0.086, 22.698], [10.47, 10.266, 15.303], [4.104, 5.013, 24.517], [0.63, 6.651, 20.857], [2.35, 2.61, 22.506], [0.61, 5.009, 24.522], [9.352, 7.864, 22.506], [5.859, 0.087, 22.694], [5.664, 1.394, 18.821], [9.651, 1.549, 18.821], [0.448, 3.92, 19.996], [2.292, 3.05, 20.429], [7.642, 6.636, 20.958], [7.623, 5.566, 16.415], [5.859, 9.115, 24.084], [5.853, 2.613, 22.504], [5.971, 7.536, 20.283], [7.605, 5.014, 24.521], [9.292, 2.742, 20.398], [7.656, 1.322, 20.809], [0.6, 2.567, 24.462], [9.354, 3.864, 24.096], [9.354, 7.517, 20.165], [5.858, 5.334, 22.702], [4.078, 3.907, 20.387], [7.607, 6.453, 22.992], [4.145, 1.437, 20.942], [9.091, 5.83, 18.897], [2.361, 9.112, 24.084], [0.611, 6.447, 22.989], [7.115, 7.287, 15.743], [4.114, 6.827, 20.849], [2.366, 7.859, 22.5], [7.599, 2.571, 24.464], [4.114, 7.82, 24.457], [9.358, 5.337, 22.709], [2.372, 7.354, 19.978], [4.107, 1.201, 22.984], [0.428, 5.353, 18.336], [2.401, 5.44, 18.933], [7.594, 0.28, 14.363], [0.592, 1.53, 20.957], [0.615, 7.818, 24.456], [7.686, 8.32, 19.113], [2.358, 5.332, 22.699], [9.358, 9.116, 24.089], [1.407, 2.054, 15.501], [3.9, 0.051, 17.512], [0.608, 10.259, 24.515], [3.976, 0.105, 19.469], [4.167, 5.58, 17.712], [7.573, 3.709, 19.871], [2.355, 0.084, 22.695], [0.606, 1.199, 22.989], [2.356, 3.863, 24.092], [9.664, 9.532, 20.093], [5.86, 7.862, 22.5], [3.93, 0.796, 15.081], [4.255, 8.708, 16.409], [0.4, 8.367, 16.599], [9.03, 2.327, 15.326], [2.177, 10.468, 14.356], [0.595, 10.268, 17.583], [1.272, 4.189, 15.411], [7.576, 10.406, 18.97], [0.202, 3.599, 17.222], [0.634, 8.025, 13.462], [2.196, 8.714, 15.751], [4.883, 4.542, 11.938], [6.784, 7.65, 13.748], [6.326, 8.874, 16.698], [7.293, 5.002, 18.234], [9.2, 9.493, 13.891], [3.55, 7.606, 18.233], [3.236, 4.193, 16.385], [0.109, 5.348, 12.842], [5.392, 3.894, 18.026], [8.216, 0.637, 16.921], [4.446, 2.166, 16.712], [2.344, 9.433, 19.971]]}, "structure_after_r2SCAN": {"cell_angstrom": [10.5, 10.5, 30.0], "elements": "O O O O O O Si O O O O Si O Si O O O O O O Si Si O O O Si O O Si Si O O Si O O O Si Si O O O Si O Si O Si O O O O O Si Si Si O O Si Si O Si O Si O Si O O O Si O O O Si O O O Hf O O O Hf Hf Hf O O O Hf Hf O O O O O O O O O O O Hf O O Hf O Hf O Hf O O Hf Hf O O Hf O O Hf Hf Hf O O O O O Hf Hf Hf O O O O O O Hf O O O Hf Hf O O Hf Hf O O O Ce Sc O Ce O Ce Ce O O O O O O Sc Ce O O O O O Ce O", "tags": "10001101011011010100010001101011110100110100101110011000110110110010001012112222121121221212222111111221211221212112211222212111121221121112221211111111111111111111111", "positions_angstrom": [[2.822, 1.584, 19.174], [0.661, 9.747, 8.454], [6.392, 0.08, 6.19], [7.056, 6.276, 8.079], [9.042, 1.031, 11.946], [6.556, 4.444, 9.911], [3.548, 4.322, 8.701], [6.669, 2.123, 15.913], [1.014, 5.761, 5.831], [2.132, 8.902, 10.664], [7.269, 5.535, 12.206], [2.032, 4.522, 6.13], [6.255, 6.204, 18.931], [6.312, 9.303, 10.227], [0.21, 8.219, 6.336], [8.509, 2.08, 9.72], [8.786, 9.761, 7.179], [3.584, 5.432, 9.845], [6.623, 9.384, 8.604], [3.448, 2.837, 9.349], [7.683, 5.137, 9.01], [3.528, 8.631, 11.496], [4.848, 4.446, 7.732], [6.923, 8.059, 6.254], [3.56, 4.6, 5.478], [10.359, 5.952, 9.753], [3.564, 9.484, 12.84], [0.083, 6.417, 8.243], [1.627, 10.104, 9.716], [8.781, 2.547, 8.204], [7.001, 8.081, 11.1], [2.446, 4.625, 12.103], [8.031, 1.312, 15.673], [0.561, 2.781, 12.195], [0.452, 0.403, 6.076], [0.79, 0.786, 10.457], [10.4, 6.648, 6.633], [6.131, 1.59, 6.757], [0.525, 4.523, 10.209], [9.046, 7.469, 12.462], [1.228, 3.154, 5.681], [0.895, 4.288, 11.779], [7.602, 1.926, 7.316], [0.953, 1.858, 6.642], [0.458, 6.992, 10.829], [5.069, 4.354, 6.125], [8.765, 5.835, 9.994], [4.75, 9.039, 10.484], [7.016, 2.791, 11.811], [2.431, 1.623, 7.252], [10.278, 2.245, 7.697], [0.164, 1.239, 11.874], [7.773, 1.538, 11.065], [3.51, 1.493, 8.444], [5.62, 2.829, 5.805], [5.017, 1.381, 7.91], [7.452, 7.145, 12.374], [6.469, 4.304, 11.528], [8.871, 6.285, 6.146], [3.683, 5.461, 11.459], [0.696, 0.262, 12.996], [7.275, 6.494, 6.488], [5.295, 6.486, 16.265], [0.093, 6.951, 12.425], [2.263, 4.556, 7.742], [8.531, 4.134, 8.072], [6.808, 0.265, 10.802], [10.399, 9.663, 7.009], [6.222, 5.468, 5.733], [3.064, 0.186, 9.253], [3.683, 7.019, 11.856], [7.186, 9.444, 7.068], [1.225, 5.932, 16.536], [4.54, 10.214, 24.683], [0.926, 7.493, 18.669], [1.134, 0.044, 19.645], [9.776, 2.568, 22.682], [8.036, 7.774, 24.638], [8.042, 10.217, 24.686], [6.287, 3.815, 24.266], [6.144, 2.762, 20.448], [8.039, 1.157, 23.16], [9.333, 7.944, 15.717], [5.94, 9.389, 20.102], [4.537, 2.521, 24.633], [10.592, 1.421, 16.876], [4.542, 6.402, 23.16], [9.789, 0.038, 22.872], [10.812, 10.139, 15.457], [4.536, 4.965, 24.691], [1.053, 6.601, 21.013], [2.782, 2.561, 22.68], [1.042, 4.961, 24.695], [9.784, 7.815, 22.68], [6.291, 0.038, 22.868], [6.078, 1.34, 19.01], [10.05, 1.487, 18.975], [0.869, 3.846, 20.146], [2.73, 2.976, 20.603], [8.064, 6.581, 21.126], [8.003, 5.464, 16.599], [6.292, 9.067, 24.258], [6.285, 2.565, 22.677], [6.388, 7.48, 20.466], [8.037, 4.966, 24.695], [9.73, 2.68, 20.576], [8.088, 1.244, 20.98], [1.032, 2.519, 24.636], [9.786, 3.816, 24.27], [9.774, 7.463, 20.345], [6.291, 5.286, 22.876], [4.506, 3.853, 20.544], [8.039, 6.405, 23.165], [4.55, 1.39, 21.112], [9.508, 5.77, 19.079], [2.793, 9.064, 24.258], [1.043, 6.399, 23.163], [7.43, 7.126, 15.837], [4.532, 6.78, 21.014], [2.798, 7.81, 22.673], [8.031, 2.523, 24.638], [4.546, 7.772, 24.631], [9.79, 5.289, 22.883], [2.793, 7.304, 20.149], [4.539, 1.152, 23.158], [0.837, 5.295, 18.521], [2.807, 5.378, 19.109], [7.866, 0.177, 14.523], [1.029, 1.468, 21.111], [1.047, 7.77, 24.63], [8.1, 8.288, 19.304], [2.79, 5.283, 22.873], [9.79, 9.068, 24.263], [1.699, 1.988, 15.601], [4.377, -0.042, 17.677], [1.04, 10.21, 24.689], [4.403, 0.049, 19.641], [4.577, 5.485, 17.906], [8.0, 3.626, 20.044], [2.787, 0.035, 22.869], [1.038, 1.151, 23.163], [2.788, 3.815, 24.266], [10.112, 9.47, 20.249], [6.292, 7.814, 22.673], [4.182, 0.723, 15.255], [4.608, 8.603, 16.564], [0.763, 8.289, 16.72], [9.371, 2.204, 15.434], [2.428, 10.436, 14.461], [0.985, 10.215, 17.717], [1.632, 4.119, 15.598], [7.982, 10.368, 19.168], [0.566, 3.525, 17.373], [0.801, 7.951, 13.413], [2.533, 8.647, 15.803], [4.936, 4.562, 11.961], [6.98, 7.566, 13.856], [6.703, 8.706, 16.8], [7.704, 4.943, 18.434], [9.469, 9.396, 14.036], [3.944, 7.528, 18.384], [3.594, 4.067, 16.604], [0.119, 5.33, 12.782], [5.805, 3.818, 18.186], [8.557, 0.57, 17.074], [4.817, 2.08, 16.89], [2.761, 9.383, 20.106]]}, "run_times": ["melt and quench of 2 cells with the learned potential PET-MAD, 64 runs (167 atoms): 2,553 to 7,236 s each on 4 vCPUs (AMD EPYC, Intel Xeon).", "r²SCAN relaxation, 128 runs (167 atoms): 514 to 8,829 s each on 16 vCPUs (AMD EPYC, Intel Xeon).", "HSE06 single point, 4 runs (167 atoms): 463 to 1,348 s each on 16 vCPUs (AMD EPYC, Intel Xeon)."]}